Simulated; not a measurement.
{"formula": "CuBr", "space_group": "F-43m", "property": "the electronic and static permittivities, Born charges and optical vibrations at Γ", "method": {"name": "the dielectric response, starting from the crystal as relaxed in PBE", "program": "our DFT code", "run_in": "PBE", "as_run": ["Our DFT code calculated the response to a field and the vibrations at Γ by perturbation theory in PBE, for the relaxed crystal. The k-mesh may be coarse for the vibrations. It wasn't refined further, since a small error in their forces would change the static permittivity by under 4%."], "by_quantity": ["birefringence: PBE, of the electrons alone, at long wavelengths; in size", "refractive index: PBE, of the electrons alone, at long wavelengths"], "in_general": "Perturbation theory gives the electronic permittivity and, except in most magnets, the Born charges. Where it can't take the ground state's functional, another stands in. Harmonic vibrations give the ions' part. Against measurements, r²SCAN's electronic permittivity was typically 5% off (HSE06's 2%), at worst 31% high or 66% low, and the top frequency 3%. Across 120 crystals, r²SCAN's static permittivity was typically 4% off below 20, and 21% above. Our DFT code gives the electrons' response and force constants. A repeat uses VASP. Our own scripts take slopes where runs give only forces or Berry phases, impose symmetry and sum rules, find the modes, and apply Gonze and Lee's formulas.", "caveats": ["In our tests r²SCAN's ε∞ was 7% above measurement in GaAs, but 29% in Cu₂O, whose band edge has d states."]}, "notes": ["Our DFT code calculated the response to a field and the vibrations at Γ by perturbation theory in PBE, for the relaxed crystal. The k-mesh may be coarse for the vibrations. It wasn't refined further, since a small error in their forces would change the static permittivity by under 4%."], "caution": "Some of these results are doubtful; see the notes after them.", "values": {"electronic_permittivity": 6.3, "static_permittivity": 9.5, "refractive_index": 2.511, "birefringence": 0, "lowest_optical_vibration_at_Γ_in_cm⁻¹": 118, "highest_vibration_at_Γ_without_the_longitudinal_shift_in_cm⁻¹": 118, "highest_vibration_at_Γ_with_the_longitudinal_shift_in_cm⁻¹": 145}, "structure": {"cell": {"a": 5.722}, "sites": [["Cu", "4a", 0, 0, 0], ["Br", "4c", 0.25, 0.25, 0.25]], "relaxed_in": "PBE", "starting_structure": "a measured one from the Crystallography Open Database"}, "notes_on_the_results": {"notes": ["Electronic permittivity ε∞, with the ions held: 6.30. Well below the gap and above the vibrations, the mean gives a refractive index of 2.511. In PBE, whose gaps are usually too narrow, the least direct gap is only 0.43 eV, so the index and the figures that follow from it may be too large. In our tests r²SCAN's ε∞ was 7% above measurement in GaAs, but 29% in Cu₂O, whose band edge has d states.", "Born charges in e, as means over directions: Cu +1.23, Br −1.23.", "Static permittivity, with the ions free and the cell held: 9.54. The ions' part comes from the vibration at 118 cm⁻¹, whose kinetic energy is 56% Cu and 44% Br.", "Optical vibrations at Γ, without the longitudinal shift, in cm⁻¹: 118* (×3). Those marked * are infrared-active. With the field that a long polar wave brings, the highest frequency in any direction is 145 cm⁻¹."], "on_the_method": {"caveats": ["In PBE, whose gaps are usually too narrow, the least direct gap is only 0.43 eV, so the index and the figures that follow from it may be too large."]}}, "run_times": {"this_calculation": ["Our DFT code, PBE DFPT Γ-point phonons, permittivity and Born charges with their ground state (2 atoms, 9×9×9 k-mesh, 12×12×12 non-uniform k-mesh for the field's response in a reduced basis): 31 s on 4 vCPUs (Intel Xeon)."]}}